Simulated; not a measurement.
{"formula": "TlNiPu2S4", "space_group": "Cmcm", "property": "Bader charges", "method": {"name": "r²SCAN, with Bader's analysis of the density", "program": "our DFT code", "known_error": "In our tests on over 100 crystals, our DFT code's and VASP's mean charges of an element differed by 0.01 e in the median, and by about 0.3 e at most, in perchlorates, where our DFT code's match a calculation with all the electrons."}, "notes": ["Sites are numbered by element in the order of the structure's list, and are given only where an element's atoms differ by 0.05 e or more.", "A Bader charge is not an oxidation state: in a salt it's usually smaller, and in an alloy it also counts how the atoms share the space.", "Our own script averages the atoms' charges, and gives any maximum of the density on a bond between two like atoms of a non-metal or metalloid to those atoms.", "Electrons between the atoms, as in an electride, count as an atom's unless the density has a maximum there.", "The values leave out spin–orbit coupling.", "The remaining notes are on the crystal's structure and ground state.", "A partly filled 5f shell has several states in r²SCAN, and a calculation can end in one that is up to 0.1 eV per atom above the lowest, with another gap and another ranking of the magnetic orders. In our tests, r²SCAN's volumes for metals with moments on plutonium ran from 6% too small to 10% too large.", "The ground state's moments on plutonium are the spins alone, without the orbital moments that spin–orbit coupling brings. The real moments on plutonium, and their order, may be quite different, and in many such metals they vanish.", "DFT can miss strong correlation in the 5f bands of plutonium, so the real states at the Fermi level may be quite different.", "Without a U, r²SCAN can turn an insulating sulfide or selenide with moments into a metal, as r²SCAN did GaV₄S₈ in our tests, though most such metals had no gap in HSE06 either.", "r²SCAN can give a metal moments that are too large, or that the real one lacks, and can choose the wrong order."], "caution": "The crystal's structure or ground state is in some doubt; see the notes after the results.", "values": {"mean_charges_e": {"Tl": 0.66, "Ni": 0.46, "Pu": 1.76, "S": -1.16}, "charges_of_unlike_sites_e": {"S1": -1.28, "S2": -1.06, "S3": -1.15}, "mean_basin_volumes_Å3": {"Tl": 29.4, "Ni": 12.9, "Pu": 20.3, "S": 26.4}}, "structure": {"cell": {"a": 3.982, "b": 13.968, "c": 13.562}, "sites": [["Tl", "4c", 0, 0.1048, 0.25], ["Ni", "4c", 0, 0.8395, 0.25], ["Pu", "8f", 0, 0.3662, 0.0582], ["S", "4a", 0, 0, 0], ["S", "4c", 0, 0.4206, 0.25], ["S", "8f", 0, 0.2583, 0.6158]], "relaxed_in": "r²SCAN", "starting_structure": "a calculated one from the Alexandria database"}, "ground_state": {"method": "r²SCAN", "program": "our DFT code", "energy_above_hull_meV_per_atom": 23, "magnetic_order": "antiferromagnetic"}, "notes_on_the_results": {"notes": ["The remaining notes are on the crystal's structure and ground state.", "Spin–orbit coupling takes the ground state's density of states at the Fermi level from 0.34 to 0.53 per eV per atom. So large a change may come from a sharp peak, and is then unreliable."]}, "run_times": {"this_property": ["Our DFT code, r²SCAN single point with Bader charges (32 atoms, 120 k-points, spin-polarised): 3.9 min on 16 vCPUs (Intel Xeon)."]}}